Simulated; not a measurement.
{"formula": "Ba2Au3Ge5", "space_group": "Ibam", "property": "orbital make-up of the electronic states", "method": {"name": "r²SCAN, with Löwdin's projections of the states", "program": "our DFT code", "known_error": "In our tests on 61 crystals, our DFT code and VASP agreed within 0.05 eV on a centre and 1 point on a share nine times in ten, but another choice of orbitals often changes a share by 10 to 60% of itself, and typically moves a centre by 0.1 eV, or by 0.3 for an early metal's d and 0.7 for a metal's p."}, "notes": ["Our DFT code projects the states on free atoms' orbitals, made orthogonal by Löwdin's method, and our own script averages over energy, so counts and shares are approximate.", "A shell's centre is the mean energy of the middle 80% of its filled states, over all its element's atoms, and its marks are the means around their 10% and 90% points. Its count includes its share of the bonds, so a formally empty shell has one too.", "Energies are from the Fermi level, and states are counted down to −12 eV, or −17 for Ba 5p, Ge 4s and Ge 4p. A shell may have gaps between its marks, so its centre is a mean and needn't be a level. Weight in a distant band can pull a mark far out, and the centre too.", "Densities of states are of both spins, and are converged to about 5%, except beside narrow peaks and in dips. Those at the Fermi level are averaged over about 0.1 eV, so beside a steep edge they take in its tail.", "The rest of the states lies in shells that aren't named, such as most elements' outer s, or in no orbital, as between the atoms. Most metals' empty p shells aren't projected on, so their neighbours' counts and shares take in part of that weight.", "The empty d shell of Ba is projected on for the shares, and not for the counts.", "The d shell of Ba is wide enough to take in part of the neighbours' states, so its weight at the Fermi level can be too high.", "These states are calculated without spin–orbit coupling, which would split Au 5d and Ba 5p."], "values": {"filled_shells": {"Ba 5p": {"electrons_per_atom": 6.0, "centre_eV": -13.65, "lower_mark_eV": -13.8, "upper_mark_eV": -12.5}, "Au 5d": {"electrons_per_atom": 9.6, "centre_eV": -5.01, "lower_mark_eV": -6.1, "upper_mark_eV": -3.5}, "Ge 4s": {"electrons_per_atom": 1.6, "centre_eV": -8.36, "lower_mark_eV": -11.1, "upper_mark_eV": -2.6}, "Ge 4p": {"electrons_per_atom": 3.0, "centre_eV": -3.23, "lower_mark_eV": -7.8, "upper_mark_eV": -0.6}}, "states_at_the_fermi_level_per_eV_per_atom": 0.31, "mean_states_per_eV_per_atom_in_ranges_from_the_fermi_level": {"−1.5 to 0 eV": 0.41, "−0.3 to 0 eV": 0.36, "0 to 0.3 eV": 0.32, "0 to 1.5 eV": 0.3}, "shares_at_the_fermi_level_percent": {"Ge 4p": 55, "Ba 5d": 17, "Au 5d": 10, "Ge 4s": 8, "the rest": 11}, "states_at_the_fermi_level_per_eV_per_atom_of_its_element": {"Ba 5d": 0.26, "Au 5d": 0.098, "Ge 4s": 0.047, "Ge 4p": 0.34}}, "structure": {"cell": {"a": 10.513, "b": 13.172, "c": 6.579}, "sites": [["Ba", "8j", 0.2465, 0.3772, 0], ["Au", "4a", 0, 0, 0.25], ["Au", "8j", 0.1208, 0.6292, 0], ["Ge", "4b", 0.5, 0, 0.25], ["Ge", "8g", 0, 0.2454, 0.25], ["Ge", "8j", 0.1283, 0.1253, 0]], "relaxed_in": "r²SCAN", "starting_structure": "a calculated one from the Alexandria database"}, "ground_state": {"method": "r²SCAN", "program": "our DFT code", "energy_above_hull_meV_per_atom": 11, "magnetic_order": "none"}, "notes_on_the_results": {"notes": ["Within 1.5 eV of the Fermi level the density of states, per eV and atom and averaged over about 0.1 eV, is highest (0.50) at the lower end of that range. Within 1.5 eV of the Fermi level it is lowest (0.27) at +0.85 eV."]}, "run_times": {"this_property": ["Our DFT code, r²SCAN single point with density of states, 2 runs (20 atoms, 7×7×7 k-mesh, 12×12×12 k-mesh for the density of states): 1.9 min each on 16 vCPUs (AMD EPYC).", "Of these, the runs added for the analysis of the shells (methods run: r²SCAN) used 30 vCPU-minutes.", "Of these, the runs added for the analysis of the Fermi level (methods run: r²SCAN) used 30 vCPU-minutes.", "A calculation may also rest on runs that weren't added for it."]}}